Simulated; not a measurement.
{"formula": "Na4PuO5", "space_group": "I4/m", "property": "Bader charges", "method": {"name": "r²SCAN+U (U = 1 eV on Pu), with Bader's analysis of the density", "program": "our DFT code", "known_error": "In our tests on over 100 crystals, our DFT code's and VASP's mean charges of an element differed by 0.01 e in the median, and by about 0.3 e at most, in perchlorates, where our DFT code's match a calculation with all the electrons."}, "notes": ["Sites are numbered by element in the order of the structure's list, and are given only where an element's atoms differ by 0.05 e or more.", "A Bader charge is not an oxidation state: in a salt it's usually smaller, and in an alloy it also counts how the atoms share the space.", "Our own script averages the atoms' charges, and gives any maximum of the density on a bond between two like atoms of a non-metal or metalloid to those atoms.", "The values leave out spin–orbit coupling.", "The remaining notes are on the crystal's structure and ground state.", "With spin–orbit coupling a gap in r²SCAN+U is usually too narrow, so it needn't be nearer the real one than the gap without.", "r²SCAN+U can choose the wrong magnetic order, or give one to a crystal that really has none."], "caution": "The crystal's structure or ground state is in some doubt; see the notes after the results.", "structure": {"cell": {"a": 7.439, "c": 4.638}, "sites": [["Na", "8h", 0.1991, 0.4029, 0], ["Pu", "2a", 0, 0, 0], ["O", "2b", 0, 0, 0.5], ["O", "8h", 0.0782, 0.7432, 0]], "relaxed_in": "r²SCAN+U (U = 1 eV on Pu)", "starting_structure": "a calculated one, made by putting other elements into a structure from the Materials Project or the Crystallography Open Database and relaxing it with the learned potential PET-OMat"}, "values": {"mean_charges_e": {"Na": 0.87, "Pu": 2.6, "O": -1.21}, "charges_of_unlike_sites_e": {"O1": -1.33, "O2": -1.18}, "mean_basin_volumes_Å3": {"Na": 8.1, "Pu": 14.2, "O": 16.4}}, "ground_state": {"method": "r²SCAN+U", "program": "our DFT code", "energy_above_hull_meV_per_atom": 2, "magnetic_order": "antiferromagnetic"}, "notes_on_the_results": {"notes": ["The remaining notes are on the crystal's structure and ground state.", "The ground state's moments on plutonium are the spins alone, without the orbital moments that spin–orbit coupling brings. The real moments on plutonium, and their order, may be quite different, or they may vanish.", "An order of the f orbitals strains the crystal by up to 0.3% and shifts atoms by up to 0.01 Å, which is averaged out in the structure that is given.", "The ground state's band edges weren't searched for again with spin–orbit coupling, so its gap with that may be too wide."]}, "run_times": {"this_property": ["Our DFT code, r²SCAN+U single point with Bader charges (40 atoms, 96 k-points, spin-polarised): 59 s on 16 vCPUs (AMD EPYC)."]}}